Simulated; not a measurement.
{"material": "amorphous SnO₂", "defect": "N in place of O", "method": "These results are calculated by density functional theory, in the hybrid HSE06 unless a key names another functional. The film is modelled by 6 periodic cells, with no surface, which were chosen from 8 for a low energy and a wide gap. First the learned potential PET-MAD-S 1.6 quenched them from the melt at about 60 K/ps, with springs to keep hot anions from pairing. r²SCAN then aged each by keeping whichever of over 100 local disturbances lowered it, and r²SCAN+rVV10 relaxed it to zero stress. Plain r²SCAN then relaxed its atoms once more. Each site is a random O atom of a cell. The film only relaxes about the defect, and isn't melted or annealed with it, so an impurity that was there during growth may be bonded otherwise. Our plane-wave PAW DFT code relaxed each charge at fixed volume and spin, first in r²SCAN (500 eV) from distorted starts and from the neighbouring charges' structures, and then in HSE06 (450 eV) from the best of those, at the k-point (¼, ¼, ¼), with Γ too for the band edges. Spin–orbit coupling and zero-point motion are left out. Charged cells have Kumagai and Oba's correction, and vertical levels that of Gake et al., both in our own code, with the film's dielectric constants from perturbation theory in r²SCAN, at Γ in one to three of its cells.", "known_error": "In our tests, mostly on vacancies, H and main-group guests in oxides and nitrides, a site's thermodynamic level in HSE06 moved by 0.05 eV in VASP at the same structures (root mean square), by 0.2 in a cell four times as large, and by 0.2 with 60% more starts, which moved a mean of six sites by 0.1. Most hardly moved, and a few by 1 eV or more. Those starts moved HSE06's vertical levels by 0.4 eV, and formation energies in both HSE06 and r²SCAN by 0.2, apart from two sites in Si₃N₄. Where we compared them, HSE06's gaps of such cells lay from about 1.5 eV under measured ones (SiO₂ and AlN) to about 1 over (Nb₂O₅), so whether a level near an edge is in a real film's gap isn't settled.", "check_against_measurements": "In HSE06, eleven vertical levels in amorphous oxides were 0.9 eV from measured absorption, photoemission and detrapping energies (root mean square), which misses our bar of 0.6, though an absorption also has the attraction that these leave out. The error in a change was 1.2 eV, against 2.1 for predicting none. HSE06's thermodynamic levels in two silicate glasses failed against redox potentials in melts: under 80% of pairs were in order, and changes were worse than predicting none. A melt compensates each charge and these cells don't, and the errors follow the defect's charge, by about 1 eV for each unit.", "definitions": "A level is the Fermi level at which two relaxed charges are equal in energy, whatever barrier lies between them. A vertical level keeps the atoms of its first charge, and has no attraction between electron and hole. Each method's edges are its own highest filled and lowest empty levels of the same cell with nothing added. They can be tail states, and they and the film's own traps can lie on the miscoordinated atoms that a fast quench leaves. U is the level at which a charge gains an electron less that at which it loses one. It is given only at sites where every carrier is on or beside the defect, so its mean needn't be the difference of the mean levels. A carrier counts as spread if under about half of it lies in a sphere of 15 atoms' volume. So small a cell can't hold a shallow, hydrogen-like state. A state with no unpaired electron is spin-restricted. Each method has its own state of each charge, which is the lowest that it found, except that one with a spread carrier has to be 0.7 eV lower to count, and one with a carrier trapped elsewhere 0.5 eV. Charges that weren't tried can be lower, as the film itself can trap further carriers. A bond is any contact within 0.45 Å of the covalent radii's sum that no third atom bridges at over 80°. Formation energies have the Fermi level at the method's own valence edge, and exchange atoms with N₂ molecules and O₂ molecules. They leave out what the glass itself gained, where undoing the defect shows a gain.", "charges_tried": ["+1", "0", "−1"], "sites": 6, "levels": [{"charges": "+1/0", "above_valence_edge_in_hse06_ev": {"mean": 2.12, "standard_deviation": 0.59, "sites": 6}, "below_conduction_edge_in_hse06_ev": {"mean": 0.19, "standard_deviation": 0.66, "sites": 6}, "above_valence_edge_by_site_in_hse06_ev": [2.31, 2.86, 1.18, 2.52, 2.01, 1.83], "above_valence_edge_in_r2scan_ev": {"mean": 1.07, "standard_deviation": 0.56, "sites": 6}, "notes_on_hse06": ["At 2 of the 6 sites it lies above the conduction edge, so charge 0 is at best metastable."]}, {"charges": "0/−1", "above_valence_edge_in_hse06_ev": {"mean": 1.88, "standard_deviation": 0.22, "sites": 6}, "below_conduction_edge_in_hse06_ev": {"mean": 0.42, "standard_deviation": 0.21, "sites": 6}, "above_valence_edge_by_site_in_hse06_ev": [2.32, 1.88, 1.7, 1.79, 1.75, 1.86], "above_valence_edge_in_r2scan_ev": {"mean": 1.12, "standard_deviation": 0.21, "sites": 6}, "notes_on_hse06": ["At 1 of the 6 sites neither charge is the lowest anywhere in the gap."]}, {"charges": "+1/−1", "above_valence_edge_in_hse06_ev": {"mean": 2.0, "standard_deviation": 0.35, "sites": 6}, "below_conduction_edge_in_hse06_ev": {"mean": 0.31, "standard_deviation": 0.41, "sites": 6}, "above_valence_edge_by_site_in_hse06_ev": [2.31, 2.37, 1.44, 2.15, 1.88, 1.85], "above_valence_edge_in_r2scan_ev": {"mean": 1.1, "standard_deviation": 0.34, "sites": 6}, "notes_on_hse06": ["At 1 of the 6 sites it lies above the conduction edge, so charge −1 is at best metastable."]}], "vertical_levels": [{"from_charge": "0", "to_charge": "+1", "above_valence_edge_in_hse06_ev": {"mean": -0.1, "standard_deviation": 0.21, "sites": 2}, "below_conduction_edge_in_hse06_ev": {"mean": 2.39, "standard_deviation": 0.37, "sites": 2}, "above_valence_edge_by_site_in_hse06_ev": [-0.24, 0.05, null, null, null, null], "notes_on_hse06": ["At 1 of the 6 sites it lies within the valence band.", "At 4 of the 6 sites there is no value, as a carrier lay away from the defect, the orbital nearest the gap wasn't the defect's, the changed state wasn't found on it, or a calculation failed. The mean leaves such sites out."]}, {"from_charge": "0", "to_charge": "−1", "above_valence_edge_in_hse06_ev": {"mean": 2.86, "standard_deviation": 0.09, "sites": 4}, "below_conduction_edge_in_hse06_ev": {"mean": -0.55, "standard_deviation": 0.16, "sites": 4}, "above_valence_edge_by_site_in_hse06_ev": [null, null, 2.72, 2.9, 2.92, 2.9], "notes_on_hse06": ["At 2 of the 6 sites there is no value, as a carrier lay away from the defect, the orbital nearest the gap wasn't the defect's, the changed state wasn't found on it, or a calculation failed. The mean leaves such sites out.", "At 4 of the 6 sites it lies within the conduction band."]}, {"from_charge": "−1", "to_charge": "0", "above_valence_edge_in_hse06_ev": {"mean": 0.68, "standard_deviation": 0.29, "sites": 6}, "below_conduction_edge_in_hse06_ev": {"mean": 1.62, "standard_deviation": 0.22, "sites": 6}, "above_valence_edge_by_site_in_hse06_ev": [1.1, 0.2, 0.72, 0.68, 0.58, 0.81]}], "u_by_charge_in_hse06_ev": {"0": {"mean": -0.23, "standard_deviation": 0.55, "sites": 6}}, "states_in_hse06": [{"charge": "+1", "sites_by_where_its_carriers_lie": {"on or beside the defect": 6}, "sites_where_it_is_the_lowest_of_the_charges_tried_somewhere_in_the_gap": 6, "sites_by_unpaired_electrons": {"0": 6}, "sites_with_a_new_bond_between_anions": {"N–O": 6}, "bonds_of_the_added_N": {"Sn": {"mean_number": 2.5, "mean_length_angstrom": 2.12}, "O": {"mean_number": 1.0, "mean_length_angstrom": 1.45}}, "formation_energy_in_hse06_ev": {"mean": 2.57, "standard_deviation": 0.71, "sites": 6}, "formation_energy_in_r2scan_ev": {"mean": 3.56, "standard_deviation": 0.69, "sites": 6}}, {"charge": "0", "sites_by_where_its_carriers_lie": {"on or beside the defect": 6}, "sites_where_it_is_the_lowest_of_the_charges_tried_somewhere_in_the_gap": 3, "sites_by_unpaired_electrons": {"1": 6}, "sites_by_element_with_most_spin": {"N": 6}, "spin_on_the_added_N_where_the_state_has_unpaired_electrons": {"mean": 0.88, "standard_deviation": 0.02, "sites": 6}, "bonds_of_the_added_N": {"Sn": {"mean_number": 3.0, "mean_length_angstrom": 2.1}}, "formation_energy_in_hse06_ev": {"mean": 4.68, "standard_deviation": 0.26, "sites": 6}, "formation_energy_in_r2scan_ev": {"mean": 4.64, "standard_deviation": 0.27, "sites": 6}}, {"charge": "−1", "sites_where_it_is_the_lowest_of_the_charges_tried_somewhere_in_the_gap": 5, "sites_by_unpaired_electrons": {"0": 6}, "bonds_of_the_added_N": {"Sn": {"mean_number": 3.2, "mean_length_angstrom": 2.05}}, "formation_energy_in_hse06_ev": {"mean": 6.57, "standard_deviation": 0.33, "sites": 6}, "formation_energy_in_r2scan_ev": {"mean": 5.76, "standard_deviation": 0.33, "sites": 6}}], "film": {"cells": 6, "atoms_in_a_cell": {"O": 70, "Sn": 35}, "atoms_of_all_its_cells_by_number_of_bonds_in_r2scan": {"O": {"2": 32, "3": 369, "4": 19}, "Sn": {"5": 31, "6": 161, "7": 18}}, "density_in_r2scan_rvv10_g_per_cm3": 6.65, "static_dielectric_constant_in_r2scan": 14.85, "electronic_dielectric_constant_in_r2scan": 4.44, "gap_in_hse06_ev": 2.31, "gap_in_r2scan_ev": 1.22, "cells_found_to_trap_one_hole_stably_with_nothing_added_in_hse06": "6 of 6", "level_of_that_hole_above_valence_edge_in_hse06_ev": {"mean": 0.95, "standard_deviation": 0.16, "sites": 6}, "cells_found_to_trap_one_electron_stably_with_nothing_added_in_hse06": "0 of 6"}, "run_times": ["a batch of r²SCAN relaxations in our DFT code, 75 runs (105 atoms): 14 to 818 s each on 16 vCPUs (AMD EPYC, Intel Xeon).", "a batch of r²SCAN single points in our DFT code, 6 runs (105 atoms): 9 to 14 s each on 16 vCPUs (AMD EPYC).", "a batch of HSE06 relaxations in our DFT code, 34 runs (2 to 105 atoms): 13 to 873 s each on 16 vCPUs (AMD EPYC).", "a batch of HSE06 single points in our DFT code, 12 runs (105 atoms): 34 to 864 s each on 16 vCPUs (AMD EPYC)."]}